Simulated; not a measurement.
{"formula": "ZrNb2Ru3", "space_group": "Cmmm", "property": "orbital make-up of the electronic states", "method": {"name": "r²SCAN, with Löwdin's projections of the states", "program": "our DFT code", "known_error": "In our tests on 61 crystals, our DFT code and VASP agreed within 0.05 eV on a centre and 1 point on a share nine times in ten, but another choice of orbitals often changes a share by 10 to 60% of itself, and typically moves a centre by 0.1 eV, or by 0.3 for an early metal's d and 0.7 for a metal's p."}, "notes": ["Our DFT code projects the states on free atoms' orbitals, made orthogonal by Löwdin's method, and our own script averages over energy, so counts and shares are approximate.", "A shell's centre is the mean energy of the middle 80% of its filled states, over all its element's atoms, and its marks are the means around their 10% and 90% points. Its count includes its share of the bonds, so a formally empty shell has one too.", "Energies are from the Fermi level, and states are counted down to −12 eV, or −17 for Zr 4d and Nb 4d. A shell may have gaps between its marks, so its centre is a mean and needn't be a level. Weight in a distant band can pull a mark far out, and the centre too.", "Densities of states are of both spins, and are converged to about 5%, except beside narrow peaks and in dips. Those at the Fermi level are averaged over about 0.1 eV, so beside a steep edge they take in its tail.", "The rest of the states lies in shells that aren't named, such as most elements' outer s, or in no orbital, as between the atoms. Most metals' empty p shells aren't projected on, so their neighbours' counts and shares take in part of that weight."], "caution": "The crystal's structure or ground state is in some doubt; see the notes after the results.", "values": {"filled_shells": {"Zr 4d": {"electrons_per_atom": 2.9, "centre_eV": -3.4, "lower_mark_eV": -5.1, "upper_mark_eV": -1.4}, "Nb 4d": {"electrons_per_atom": 4.0, "centre_eV": -3.37, "lower_mark_eV": -5.2, "upper_mark_eV": -0.8}, "Ru 4d": {"electrons_per_atom": 7.3, "centre_eV": -3.34, "lower_mark_eV": -4.9, "upper_mark_eV": -1.6}}, "states_at_the_fermi_level_per_eV_per_atom": 0.95, "mean_states_per_eV_per_atom_in_ranges_from_the_fermi_level": {"−1.5 to 0 eV": 0.4, "−0.3 to 0 eV": 0.68, "0 to 0.3 eV": 1.28, "0 to 1.5 eV": 1.47}, "shares_at_the_fermi_level_percent": {"Nb 4d": 45, "Ru 4d": 43, "Zr 4d": 6, "the rest": 6}, "states_at_the_fermi_level_per_eV_per_atom_of_its_element": {"Zr 4d": 0.34, "Nb 4d": 1.27, "Ru 4d": 0.82}}, "structure": {"cell": {"a": 4.513, "b": 13.569, "c": 3.188}, "sites": [["Zr", "2a", 0, 0, 0], ["Nb", "4i", 0, 0.3295, 0], ["Ru", "2c", 0.5, 0, 0.5], ["Ru", "4j", 0, 0.1676, 0.5]], "relaxed_in": "r²SCAN", "starting_structure": "a calculated one from the Alexandria database"}, "ground_state": {"method": "r²SCAN", "program": "our DFT code", "energy_above_hull_meV_per_atom": 74, "magnetic_order": "ferromagnetic"}, "notes_on_the_results": {"notes": ["Within 1.5 eV of the Fermi level the density of states, per eV and atom and averaged over about 0.1 eV, is highest (1.73) at +0.50 eV. Within 1.5 eV of the Fermi level it is lowest (0.30) at −0.85 eV.", "The remaining notes are on the crystal's structure and ground state.", "DFT often gives a metal weak moments that the real one lacks, so this one's may not be real.", "The ground state leaves out spin–orbit coupling, which is strong on Ru, and can change or remove the moments, and with them the order and any gap."]}, "run_times": {"this_property": ["Our DFT code, r²SCAN single point with density of states (6 atoms, 704 k-points, 4,725-point k-mesh for the density of states, spin-polarised): 94 s on 16 vCPUs (Intel Xeon)."]}}